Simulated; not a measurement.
{"formula": "(C6H8N4)I2", "space_group": "C2/m", "property": "orbital make-up of the electronic states", "method": {"name": "r²SCAN+rVV10, with Löwdin's projections of the states", "program": "our DFT code", "known_error": "In our tests on 61 crystals, our DFT code and VASP agreed within 0.05 eV on a centre and 1 point on a share nine times in ten, but another choice of orbitals often changes a share by 10 to 60% of itself, and typically moves a centre by 0.1 eV, or by 0.3 for an early metal's d and 0.7 for a metal's p."}, "notes": ["Our DFT code projects the states on free atoms' orbitals, made orthogonal by Löwdin's method, and our own script averages over energy, so counts and shares are approximate.", "A shell's centre is the mean energy of the middle 80% of its filled states, over all its element's atoms, and its marks are the means around their 10% and 90% points. Its count includes its share of the bonds, so a formally empty shell has one too.", "Energies are from the valence-band top, and states are counted down to −12 eV. A shell may have gaps between its marks, so its centre is a mean and needn't be a level. Weight in a distant band can pull a mark far out, and the centre too.", "The shares of the highest filled and the lowest empty state are means over any states that are degenerate with them. Those within 0.3 eV can differ, since a flatter band nearby can outweigh that state.", "The rest of the states lies in shells that aren't named, such as most elements' outer s, or in no orbital, as between the atoms.", "These states are calculated without spin–orbit coupling, which would split I 5p.", "The remaining notes are on the crystal's structure and ground state.", "In a crystal of molecules, the gap in r²SCAN+rVV10 was typically 35 to 45% narrower than by G₀W₀ in our tests.", "With spin–orbit coupling a gap in r²SCAN+rVV10 is usually too narrow, so it needn't be nearer the real one than the gap without."], "caution": "Some of these results are doubtful; see the notes after them.", "structure": {"cell": {"a": 13.469, "b": 7.499, "c": 5.145, "beta": 107.75}, "sites": [["C", "4i", 0.0367, 0, 0.1359], ["C", "8j", 0.0796, 0.1484, 0.2951], ["H", "8j", 0.0679, 0.2896, 0.257], ["H", "8j", 0.1863, 0.1592, 0.6987], ["N", "8j", 0.1442, 0.0891, 0.5299], ["I", "4i", 0.3422, 0, 0.1441]], "relaxed_in": "r²SCAN+rVV10", "starting_structure": "a measured one from the Crystallography Open Database"}, "values": {"filled_shells": {"C 2p": {"electrons_per_atom": 2.7, "centre_eV": -5.83, "lower_mark_eV": -10.3, "upper_mark_eV": -1.8}, "H 1s": {"electrons_per_atom": 0.6, "centre_eV": -8.37, "lower_mark_eV": -11.6, "upper_mark_eV": -5.4}, "N 2p": {"electrons_per_atom": 3.2, "centre_eV": -7.3, "lower_mark_eV": -11.3, "upper_mark_eV": -2.3}, "I 5p": {"electrons_per_atom": 5.7, "centre_eV": -0.43, "lower_mark_eV": -0.9, "upper_mark_eV": -0.1}}, "shares_within_0.3_eV_of_the_valence_band_top_percent": {"I 5p": 96, "C 2p": 2, "N 2p": 1, "the rest": 1}, "shares_within_0.3_eV_of_the_conduction_band_bottom_percent": {"C 2p": 50, "N 2p": 40, "I 5p": 2, "H 1s": 1, "the rest": 7}, "shares_of_the_highest_filled_state_percent": {"I 5p": 96, "H 1s": 1, "N 2p": 1, "C 2p": 1, "the rest": 1}, "shares_of_the_lowest_empty_state_percent": {"C 2p": 49, "N 2p": 40, "H 1s": 1, "I 5p": 1, "the rest": 8}}, "ground_state": {"method": "r²SCAN+rVV10", "program": "our DFT code", "energy_above_hull_meV_per_atom": 240, "magnetic_order": "none"}, "notes_on_the_results": {"notes": ["What a shell has below the lowest energy that is counted, as in the 2s bands of N, O and F, is left out, so its count can be short. That limit may run through a band here, so the marks and centres of C 2p, H 1s and N 2p may depend on it."]}, "run_times": {"this_property": ["Our DFT code, r²SCAN+rVV10 single point with density of states (20 atoms, 80 k-points, 972-point k-mesh for the density of states): 29 s on 16 vCPUs (AMD EPYC)."]}}